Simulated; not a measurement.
{"formula": "Lu3Ga5O12", "space_group": "Ia-3d", "property": "point defect", "of": {"defect": "Mg on Lu's site"}, "method": {"name": "r²SCAN supercell at one k-point, searched from several starting structures in PBEsol, relaxed in VASP, given its energies by single points in our DFT code, corrected for its size, and set against HSE06's band edges", "program": "VASP 6.6.1 for the supercells' structures, with our DFT code for their energies, our DFT code for the band edges and the permittivity, and pydefect 0.10.1 for the correction", "known_error": "Twenty-four acceptors' levels were 0.26 eV from measured ones on average, and mostly too deep, and localised holes were up to 0.8 eV too deep; formation energies were 0.5 eV off for Schottky and Frenkel pairs, nearly all in halides, and a like calculation of neutral oxygen vacancies was 0.8 eV off. All those tests but the oxygen vacancies' had VASP's energies for the supercells, and not our DFT code's. The cells weren't relaxed again in our DFT code, which would usually change the energies only slightly. A capture's relaxation and emission peak are more sensitive to that."}, "notes": ["Charges from +1 to −1 were calculated, in a supercell of 80 atoms whose images lie 10.5 Å apart. There, at one mean-value k-point, away from Γ, VASP relaxed nine defect structures with PBEsol, and then, with r²SCAN, the best at each charge that the defect held. A relaxation stops, often at its first step in the second functional, once it is predicted to gain under 4 meV more in the first or 8 meV in the second, and that gain is counted. One that runs out of steps may have up to 50 meV left. The size correction (after Kumagai and Oba) uses a static permittivity of 13.2.", "The remaining notes are on the crystal's structure and ground state.", "The gap in r²SCAN is typically 20 to 30% too narrow, by our tests."], "caution": "Some of these results are doubtful; see the notes after them.", "structure": {"cell": {"a": 12.172}, "sites": [["Lu", "24c", 0.125, 0, 0.25], ["Ga", "16a", 0, 0, 0], ["Ga", "24d", 0.375, 0, 0.25], ["O", "96h", 0.0266, 0.0569, 0.6505]], "relaxed_in": "r²SCAN", "starting_structure": "a calculated one from the Materials Project"}, "values": {"host_band_gap_eV": 5.2, "stable_charges": [0, -1], "further_charges_may_be_stable": true, "transition_levels": [{"charges": "0/-1", "above_valence_band_eV": 1.22, "below_conduction_band_eV": 3.98, "kind": "hole localised at the defect"}], "formation_energy_with_fermi_level_at_valence_band_top_eV": {"+1": null, "0": 2.58, "-1": 3.8}, "formation_energy_with_fermi_level_in_mid_gap_eV": 1.2, "growth_for_these_energies": {"favours_the_defect": "most", "chemical_potentials_from_elements_at_0_K_eV": {"Mg": -4.91, "Lu": -8.0}, "in_equilibrium_with": ["O₂ gas at 1000 K and 1 bar", "solid Lu₂O₃ from the Materials Project", "solid MgGa₂O₄ from OQMD"]}, "unpaired_electrons": {"0": 1, "-1": 0}, "capture_of_a_carrier": {"charge_before": 0, "captures": "electron", "zero_phonon_line_eV": 3.98, "relaxation_energy_eV": 1.3, "mean_phonon_energy_meV": 51, "huang_rhys_factor": 25.7, "classical_barrier_to_nonradiative_capture_eV": 1.4, "emission_peak_if_radiative_eV": 2.69, "emission_width_at_300_K_eV": 0.69}}, "ground_state": {"method": "r²SCAN", "program": "our DFT code", "energy_above_hull_meV_per_atom": 0, "magnetic_order": "none"}, "notes_on_the_results": {"notes": ["Aligned by the mean electrostatic potential, HSE06's valence-band top lies 0.84 eV below r²SCAN's, and its conduction-band bottom 0.33 eV above r²SCAN's, whose gap is 4.04 eV with the supercell's settings. Unless it is said below, a deep level stays put while those edges move, so its depth changes by that edge's shift.", "The formation energies and levels are from single points in our DFT code with r²SCAN, at the same k-point, on the structures that VASP relaxed: the perfect cell's and the defect's at charges of +1, 0 and −1, and also as the trapped hole distorts it. The elements' energies are our DFT code's too, as the chemical potentials are. The structures, the spins, the orbitals that decide which states count and the relaxation that follows a capture are VASP's. So are r²SCAN's own gap and band edges above, and the energy by which the perfect crystal traps a carrier, which therefore compares only roughly with the energies here.", "At the level (0/−1) the hole is localised on a single O (one with 2 Ga, 1 Lu and 1 Mg neighbours). Its energy is taken from the orbital that it empties, in the distorted cell with that orbital filled, since r²SCAN would spread it out, and moves with the valence-band top from r²SCAN to HSE06. It isn't known whether the defect can turn positive, since no starting structure put a second hole into the first one's distortion.", "At a charge of −1, it has 8 O at 2.28 to 2.43 Å, where Lu had 8 O at 2.31 to 2.39 Å. At a charge of 0 the defect has the localised hole. 68% of its orbital is on one O, with 14% on another O nearby. The first O's 2 bonds to Ga, of 1.83 to 1.97 Å, lengthen by between 0.05 and 0.12 Å, its bond to Mg, of 2.28 Å, lengthens by 0.59 Å, and its bond to Lu, of 2.34 Å, lengthens by 0.02 Å. The O moves 0.37 Å relative to those neighbours.", "At a charge of +1 it or the atoms near it can rearrange, but the best such structure that was found didn't come out stable: it has 8 O at 2.05 to 2.58 Å, where Lu had 8 O at 2.31 to 2.39 Å, and lies 0.3 Å off the site.", "At a charge of 0 the defect can capture an electron from the conduction-band bottom, which frees 3.98 eV. The atoms then move, by 3.4 amu^½ Å in mass-weighted distance, and give 1.30 eV to phonons, so the emission peaks at 2.69 eV. Of that relaxation, 0.34 eV is the correction for the cell's size, mostly for the ions' polarisation beyond it. The motion and its forces are only those within the cell. By the forces that set off that motion, the phonons' mean energy is 51 meV, and so the Huang–Rhys factor is 26. That makes the band 0.60 eV wide at half its height in the cold, and 0.69 eV at 300 K. The two states' parabolas cross 1.4 eV up, which is the classical barrier to capture without light. Any error in HSE06's gap passes into these energies. Stiff modes rule the phonons' mean energy, so the Huang–Rhys factor is a lower bound. In our tests in GaN, this method's emission peaks were 0.15 to 0.9 eV too low.", "By this method a hole also traps itself in the perfect crystal, by 0.48 eV, so no more than the rest of its depth binds it to the defect.", "O₂ is taken as no richer than at 1000 K and 1 bar, and all else is at 0 K. With the Fermi level less than 1.40 eV below the conduction-band bottom its energy is below zero, so it would form until it had pushed the Fermi level back.", "Only the nearest neighbours are listed, so longer bonds may be left out. HSE06 often makes so wide a gap too narrow, by a few tenths of an eV or, in the widest, by over 2 eV, so levels may lie further from one edge or both than is given, and one just inside the true gap may be missed. The edges' error also passes into the formation energies of charged states, and of those with a shallow or localised carrier.", "With two or more holes, this defect may have a lower structure than the search found, since two O atoms can then bond, and not every pair was tried. So the values that this is likeliest to change aren't given, and the others are for the structures that were found."]}, "run_times": {"this_property": ["Our DFT code, r²SCAN single point (80 atoms, 3×3×3 k-mesh): 17 s on 16 vCPUs (AMD EPYC).", "Our DFT code, r²SCAN single point, 5 runs (80 atoms, 1 k-point): from 45 s (charged cell) to 2.3 min (spin-polarised) on 4 vCPUs (Intel Xeon), summing to 6.3 min.", "Our DFT code, HSE06 single point (80 atoms, 2×2×2 k-mesh): 3.9 min on 32 vCPUs (AMD EPYC).", "Our DFT code, r²SCAN single point with band energies (80 atoms, 3×3×3 k-mesh, bands at 4 k-points): 20 s on 16 vCPUs (AMD EPYC).", "Our DFT code, r²SCAN DFPT Γ-point phonons, permittivity and Born charges with their ground state (80 atoms, 3×3×3 k-mesh, further k-points of its own for the field's response): 8.7 min on 16 vCPUs (AMD EPYC).", "pydefect, finite-size charge corrections, 16 runs: 1 to 3 s each on 4 vCPUs, summing to 36 s.", "Our DFT code, r²SCAN single point with band energies, 2 runs (80 atoms, 3×3×3 k-mesh, bands at 11 k-points): 94 s to 2.9 min each on 4 vCPUs (Intel Xeon).", "Its runs, timed or not, include those on the perfect crystal, and any on an element, but not those behind its hull of competing phases."]}}